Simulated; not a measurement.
{"formula": "Ni9AlSi2", "space_group": "P4/mmm", "property": "magnetic ground state among collinear orders", "method": {"name": "r²SCAN", "program": "dft", "known_error": "On metals of V to Ni other than oxides and halides in our tests, it told rightly whether a magnet has a net moment or is an antiferromagnet in 82 of 96, made strong magnets' net moments 14% too large on average, and gave moments to 13 of 22 that have no magnetic order. Its competing phases and elements may have used any of our builds. Put on one zero, their energies agreed within 0.13 meV per atom in nine of ten, but about one magnetic run in fifty ended in another state."}, "notes": ["The moments are spins alone, and a site's is that within a sphere whose radius is about 0.4 of its atom's shortest bond.", "A label such as Ni1 counts that element's sites, in the structure's order.", "Moments that are too large can reverse the polarisation's sign, as they do in iron.", "In our tests r²SCAN made most magnetic metals' net moments too large, a few by over half. A weak moment can be several times too large, and even a large one may not be real."], "caution": "Some of these results are doubtful; see the notes after them.", "structure": {"cell": {"a": 3.485, "c": 10.455}, "sites": [["Ni", "1a", 0, 0, 0], ["Ni", "2e", 0, 0.5, 0.5], ["Ni", "2g", 0, 0, 0.3364], ["Ni", "4i", 0, 0.5, 0.172], ["Al", "1c", 0.5, 0.5, 0], ["Si", "2h", 0.5, 0.5, 0.3332]], "relaxed_in": "r²SCAN", "starting_structure": "a calculated one from the Alexandria database"}, "values": {"magnetic_order": "ferromagnetic", "kind_of_order_is_decided_in_this_method": false, "net_moment_μB_per_formula_unit": 1.42, "magnetisation_T": 0.13, "site_moments_μB": {"Ni1": 0.27, "Ni2": 0.13, "Ni3": 0.17, "Ni4": 0.22}, "spin_polarisation_at_fermi_level_percent": -75, "list_of_orders": [{"order": "parallel spins", "energy_meV_per_magnetic_atom": 0}, {"order": "spins opposed in all of the Ni4–Ni4 pairs at 6.86 Å (0.3 μB on only 5/7 of the Ni)", "energy_meV_per_magnetic_atom": 2.3}, {"order": "no moments", "energy_meV_per_magnetic_atom": 8.2}]}, "ground_state": {"method": "r²SCAN", "program": "dft", "energy_above_hull_meV_per_atom": 1}, "notes_on_the_results": {"notes": ["By their coarse meshes of k-points, the list's energies can be several meV off.", "The polarisation is averaged over about 0.1 eV, and is negative since it favours the minority spin.", "The magnetic order is undecided, since the lowest states are too close to rank with confidence. One of them has opposed spins and no net moment, and the values are for another. DFT often gives a metal weak moments that the real one lacks, so this one's may not be real.", "This is the lowest state found from 37 collinear starts. The list's distances and energies, per magnetic atom, are from rougher runs with fewer k-points, on the structure relaxed from parallel spins. With the full k-points, and relaxed only where that promised a gain, the best other state lies 2.2 meV per magnetic atom higher. The atoms that count as magnetic here are 7/9 of the Ni."]}}